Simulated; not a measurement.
{"formula": "YVF7", "space_group": "P2_1/c", "property": "vacancy", "of": {"defect": "Y vacancy", "charge": 0}, "method": {"name": "r²SCAN+U (U = 1 eV on V) supercell, relaxed in a fixed cell", "program": "dft", "known_error": ""}, "notes": ["Only the neutral defect was calculated, though in a crystal with a gap a charged one may cost less.", "The remaining notes are on the crystal's structure and ground state.", "In our tests on five chlorides and bromides, the gap in r²SCAN with a U was up to 1.5 eV too narrow. We have tested no fluoride, whose gap may be several eV too narrow.", "r²SCAN+U can choose the wrong magnetic order, or give one to a crystal that really has none.", "A U can give moments to a compound with one d electron that really has none, as it does the metal SrVO₃, and VO₂, whose ions really pair."], "caution": "Some of these results are doubtful; see the notes after them.", "structure": {"cell": {"a": 8.703, "b": 5.419, "c": 11.654, "beta": 117.06}, "sites": [["Y", "4e", 0.1919, 0.2412, 0.2693], ["V", "4e", 0.2734, 0.7468, 0.0448], ["F", "4e", 0.0308, 0.589, 0.7291], ["F", "4e", 0.0435, 0.7411, 0.9533], ["F", "4e", 0.2527, 0.5472, 0.1691], ["F", "4e", 0.2684, 0.0242, 0.1374], ["F", "4e", 0.2858, 0.038, 0.4568], ["F", "4e", 0.2937, 0.5523, 0.4232], ["F", "4e", 0.4945, 0.2347, 0.3616]], "relaxed_in": "r²SCAN+U (U = 1 eV on V)", "starting_structure": "a guess, made by putting other elements into another crystal's structure, and relaxing or resizing it with learned potentials"}, "values": {"formation_energy_with_its_atom_put_in_its_element_eV": null, "element_as": null, "change_of_net_moment_muB": null}, "ground_state": {"method": "r²SCAN+U", "program": "dft", "energy_above_hull_meV_per_atom": 0, "magnetic_order": "ferromagnetic", "kind_of_order_is_decided_in_this_method": false}, "notes_on_the_results": {"notes": ["Those differ slightly, which adds to the error of any difference between the runs, and can by itself fail a check.", "Its energy isn't settled. It changes how the orbitals are filled over 5.3 Å away, so the supercell has left the crystal's state. In a supercell of 72 atoms that repeats every 10.3 Å, the calculation gave 15.04 eV for the vacancy, against hcp Y (space group P6_3/mmc, ferromagnetic in r²SCAN, unlike the real metal; the moments lower that metal by about 40 meV per Y atom). The cell's net moment changed by −3.00 μB. A lone vacancy's energy in this crystal may be very different, so nothing here counts as a value. A learned potential (PET-OMat) gave DFT its first guess. Four further starting structures for DFT had a new bond between two of the vacancy's anions, or one anion moved into the empty site. Those gave no clearly lower form.", "The remaining notes are on the crystal's structure and ground state.", "The magnetic order is undecided, since the lowest states are too close to rank with confidence.", "The gap depends on the order: in r²SCAN+U and on the same k-points, another state, with opposed spins and no net moment, has a gap that is 0.11 eV wider."]}, "run_times": {"this_property": ["The learned potential PET-OMat, relaxations of a supercell with a vacancy (71 atoms, 1 defect position): 4.0 min on 16 vCPUs (AMD EPYC).", "r²SCAN+U relaxation in a fixed cell, 2 runs (71 atoms, 9 k-points, spin-polarised): 42 min (18 steps) and 45 min (21 steps) on 16 vCPUs (AMD EPYC).", "r²SCAN+U relaxation in a fixed cell (72 atoms, 9 k-points, spin-polarised, 8 steps): 56 min on 32 vCPUs (AMD EPYC).", "r²SCAN+U relaxation in a fixed cell, 17 runs (71 atoms, 9 k-points, spin-polarised): from 5.9 min (13 steps) to 14 min (30 steps) on 16 vCPUs, summing to 2.7 h.", "r²SCAN+U single point, 6 runs (spin-polarised): from 12 s (36 atoms, 18 k-points) to 83 s (71 atoms, 18 k-points) on 16 vCPUs, summing to 5.5 min.", "r²SCAN+U relaxation in a fixed cell, with its SCF unconverged (72 atoms, 9 k-points, spin-polarised): 8.1 min on 16 vCPUs (AMD EPYC).", "Together these used 101 vCPU-hours.", "Its runs, timed or not, include those on the perfect crystal, but not any shared ones behind its element's energy."]}}